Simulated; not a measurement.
{"material": "amorphous Ni₅₅P₂₃Ta₁₇W₅", "nominal_atomic_percent": {"Ni": 55.0, "P": 23.0, "Ta": 17.0, "W": 5.0}, "how_its_cells_were_made": "The learned potential PET-MAD-S 1.6 cooled 6 melts of about 100 atoms (starting temperature 2000 to 2200 K) at 22 to 24 K/ps, with its pressure corrected to DFT's, to 45% of their starting temperature, and then to 300 K in a few ps. VASP, in r²SCAN at one k-point, without spin, then relaxed each glass's atoms and volume at 0 K. So fast a quench leaves more disorder than a real glass has, and the composition may really crystallise or unmix.", "cell": "Number 2 of 6. One cell's values scatter about the glass's.", "atoms_in_the_cell": {"Ni": 55, "P": 23, "Ta": 17, "W": 5}, "structure": {"method": "A learned potential's quench, relaxed in r²SCAN by VASP.", "cubic_cell_side_angstrom": 10.721, "positions_angstrom": {"Ni": [[2.99, 9.56, 1.98], [3.69, 6.0, 8.36], [8.11, 10.49, 10.19], [9.6, 9.65, 8.15], [5.79, 7.82, 5.09], [3.75, 3.54, 2.38], [0.97, 8.71, 3.8], [10.05, 1.67, 3.92], [7.54, 6.16, 1.84], [8.99, 5.72, 3.74], [3.15, 10.23, 5.96], [1.97, 5.98, 2.63], [8.3, 6.6, 10.11], [9.0, 1.36, 1.1], [8.01, 4.08, 5.36], [6.03, 4.28, 1.26], [3.9, 7.98, 6.77], [0.99, 2.13, 8.72], [7.04, 10.72, 7.95], [1.51, 3.94, 1.43], [3.77, 10.6, 10.54], [6.84, 0.21, 5.22], [2.07, 1.67, 6.49], [1.1, 7.98, 1.49], [1.96, 7.83, 9.84], [0.82, 6.4, 4.62], [9.09, 1.73, 8.55], [4.64, 3.47, 6.71], [1.48, 8.36, 6.18], [7.74, 6.44, 5.9], [4.42, 9.98, 8.1], [4.98, 1.05, 6.62], [3.5, 7.3, 1.15], [1.94, 4.15, 9.78], [5.82, 9.15, 9.88], [3.83, 5.0, 0.28], [5.52, 7.35, 2.68], [2.26, 4.15, 7.13], [8.99, 0.46, 6.28], [7.68, 8.9, 6.54], [9.21, 10.07, 4.17], [7.45, 8.45, 0.85], [1.75, 1.84, 3.14], [0.52, 6.07, 7.1], [9.08, 7.23, 7.88], [3.96, 1.12, 2.19], [7.05, 9.3, 3.24], [3.17, 4.83, 4.55], [6.01, 4.63, 9.19], [4.76, 5.85, 6.06], [7.61, 1.05, 3.09], [0.2, 4.13, 3.68], [10.6, 0.4, 10.15], [0.06, 6.09, 9.6], [4.8, 10.01, 3.89]], "P": [[9.84, 5.29, 5.61], [8.19, 2.03, 4.94], [1.75, 5.99, 0.38], [8.55, 10.11, 1.79], [1.63, 9.81, 0.14], [4.01, 8.05, 9.05], [5.02, 8.92, 1.28], [2.63, 10.6, 3.81], [7.83, 8.6, 9.1], [5.81, 2.49, 2.75], [10.66, 2.56, 2.01], [7.46, 7.25, 3.83], [7.94, 4.66, 0.17], [5.38, 9.63, 6.12], [5.58, 0.68, 9.38], [0.34, 4.23, 8.31], [3.94, 3.95, 8.89], [4.16, 5.64, 2.47], [1.77, 3.21, 4.96], [0.46, 8.02, 8.15], [6.45, 4.78, 6.84], [0.01, 0.69, 7.53], [2.57, 6.24, 6.2]], "Ta": [[7.28, 2.42, 10.15], [10.15, 5.65, 1.43], [8.26, 3.5, 2.52], [8.58, 4.67, 8.2], [10.37, 2.93, 6.32], [5.95, 4.87, 4.01], [7.03, 2.36, 7.11], [6.19, 7.17, 7.83], [3.27, 7.68, 4.14], [10.01, 8.51, 10.52], [4.03, 2.1, 4.59], [10.07, 3.33, 10.45], [6.17, 0.32, 1.2], [5.74, 6.65, 0.04], [9.75, 8.01, 5.43], [1.99, 1.66, 0.41], [0.3, 10.53, 2.17]], "W": [[4.61, 2.49, 0.06], [0.69, 10.65, 5.3], [9.5, 8.02, 2.56], [3.47, 1.66, 8.51], [1.8, 10.12, 8.33]]}}, "density": {"method": "The volume that VASP's r²SCAN gave after the learned potential's quench.", "known_error": "Against 31 measured amorphous metals it was 3% high on average, and its root-mean-square error in a change was 9%.", "g_per_cm3": 10.7}, "resistivity": {"method": "Calculated by the Kubo–Greenwood formula, in r²SCAN without spin, by our plane-wave PAW DFT code, at 500 eV on a shifted 3×3×3 mesh. The formula's delta function is broadened to a half-width of 0.1 eV at 1/e of its height. The conductivity is averaged over the axes. The structure is VASP's relaxed one, with no thermal motion, so the temperature enters only by the Fermi function. Spin–orbit coupling, localisation beyond the cell, and a real sample's impurities, voids and surfaces are left out.", "known_error": "It narrowly missed our bar on 93 measured amorphous metals with under 40% of Mn, Fe and Co. It was about 10% low on average, and the root-mean-square error of the logarithm was 26% (32% among films), against 53% for one constant. By a split made afterwards, the 71 that are based on transition metals give 21% against 28%, with 83% of clearly different pairs in the right order, where our bar is 85%. All ten that measure over 300 µΩ cm came out at 0.4 to 0.7 of that. Only one of the 93 held nitrogen, and none was a boride or phosphide of an early transition metal.", "at_300_k_microohm_cm": 211.0, "at_other_broadenings_microohm_cm": {"0.05 eV": 208.0, "0.2 eV": 212.0, "0.4 eV": 199.0}, "notes_on_the_results": {"cautions": ["The ten checked alloys that were calculated at over 200 µΩ cm came out at 0.5 to 1.4 of their measured values, and mostly too low."]}}, "density_of_states": {"method": "Our sums over the same levels, in r²SCAN without spin, by our plane-wave PAW DFT code, each broadened by exp(−x²/s²) with s = 0.15 eV, and counting both spins.", "known_error": "It wasn't checked against measurements. A measured Sommerfeld coefficient is larger than the bare one, by the electrons' coupling to vibrations and spins.", "at_the_fermi_level_per_ev_and_atom": 0.56}, "run_times": ["r²SCAN ground state and Kubo–Greenwood sums in our DFT code (100 atoms): 202 s on 16 vCPUs (AMD EPYC)."]}